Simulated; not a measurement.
{"formula": "CaMg2TcN4", "space_group": "Pmn2_1", "property": "magnetic ground state among collinear orders", "method": {"name": "r²SCAN", "program": "dft", "known_error": "On insulators without a U in our tests, it told rightly whether a magnet has a net moment or is an antiferromagnet in 124 of 135, missed measured ordered moments by 0.4 μB on average, and gave an order to 9 of 22 that really have none. Its competing phases and elements may have used any of our builds. Put on one zero, their energies agreed within 0.13 meV per atom in nine of ten, but about one magnetic run in fifty ended in another state."}, "notes": ["The moments are spins alone, and a site's is that within a sphere whose radius is about 0.4 of its atom's shortest bond.", "A label such as N3 counts that element's sites, in the structure's order."], "caution": "Some of these results are doubtful; see the notes after them.", "values": {"magnetic_order": "antiferromagnetic", "kind_of_order_is_decided_in_this_method": true, "net_moment_μB_per_formula_unit": 0.0, "site_moments_μB": {"Tc": [0.44, -0.44], "N3": [0.03, -0.03]}, "list_of_orders": [{"order": "the ground state's order (spins opposed in half of the Tc–Tc pairs at 4.96 Å, all at 5.33 Å, half at 5.77 Å, all at 5.82 Å and all at 7.17 Å)", "energy_meV_per_magnetic_atom": -1.0}, {"order": "spins opposed in half of the Tc–Tc pairs at 4.96 Å, all at 5.33 Å, half at 5.77 Å, none at 5.82 Å and all at 7.17 Å", "energy_meV_per_magnetic_atom": -0.9}, {"order": "parallel spins", "energy_meV_per_magnetic_atom": 0}, {"order": "spins opposed in half of the Tc–Tc pairs at 4.96 Å, all at 5.33 Å, half at 5.77 Å, none at 5.82 Å and none at 7.17 Å", "energy_meV_per_magnetic_atom": 2.0}, {"order": "spins opposed in all of the Tc–Tc pairs at 4.96 Å, none at 5.33 Å, none at 5.77 Å, all at 5.82 Å and none at 7.17 Å", "energy_meV_per_magnetic_atom": 3.6}]}, "structure": {"cell": {"a": 7.171, "b": 5.821, "c": 5.328}, "sites": [["Ca", "2a", 0, 0.1689, 0], ["Mg", "4b", 0.247, 0.3278, 0.4827], ["Tc", "2a", 0, 0.814, 0.4727], ["N", "2a", 0, 0.1311, 0.5362], ["N", "2a", 0, 0.7861, 0.128], ["N", "4b", 0.2096, 0.6674, 0.5943]], "relaxed_in": "r²SCAN", "starting_structure": "a calculated one from the Alexandria database"}, "ground_state": {"method": "r²SCAN", "program": "dft", "energy_above_hull_meV_per_atom": 0}, "notes_on_the_results": {"notes": ["By their coarse meshes of k-points, the list's energies can be several meV off.", "Spins are opposed in half of the Tc–Tc pairs at 4.96 Å and in all at 5.33 Å. The spins form (111) layers 1.3 to 2.2 Å apart, two up and two down.", "This is the lowest state found from 11 collinear starts. The list's distances and energies, per Tc, are from rougher runs with fewer k-points, on the structure relaxed from parallel spins. With the full k-points, and relaxed only where that promised a gain, this state lies 1.1 meV per Tc below parallel spins. Relaxing this order promised next to no gain, so its structure is the one to which the parallel start relaxed. The list leaves out further states, from +2.0 up.", "Calculated moments can open a gap as narrow as this crystal's in one that is really a metal, as r²SCAN's do in TaSe₂, though a real gap may also be wider."]}}